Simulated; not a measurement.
{"formula": "CaPdSi", "space_group": "P2_13", "property": "orbital make-up of the electronic states", "method": {"name": "r²SCAN, with Löwdin's projections of the states", "program": "our DFT code", "known_error": "In our tests on 61 crystals, our DFT code and VASP agreed within 0.05 eV on a centre and 1 point on a share nine times in ten, but another choice of orbitals often changes a share by 10 to 60% of itself, and typically moves a centre by 0.1 eV, or by 0.3 for an early metal's d and 0.7 for a metal's p."}, "notes": ["Our DFT code projects the states on free atoms' orbitals, made orthogonal by Löwdin's method, and our own script averages over energy, so counts and shares are approximate.", "A shell's centre is the mean energy of the middle 80% of its filled states, over all its element's atoms, and its marks are the means around their 10% and 90% points. Its count includes its share of the bonds, so a formally empty shell has one too.", "Energies are from the Fermi level, and states are counted down to −12 eV, or −17 for Si 3p. A shell may have gaps between its marks, so its centre is a mean and needn't be a level. Weight in a distant band can pull a mark far out, and the centre too.", "Densities of states are of both spins, and are converged to about 5%, except beside narrow peaks and in dips. Those at the Fermi level are averaged over about 0.1 eV, so beside a steep edge they take in its tail.", "The rest of the states lies in shells that aren't named, such as most elements' outer s, or in no orbital, as between the atoms. Most metals' empty p shells aren't projected on, so their neighbours' counts and shares take in part of that weight.", "The empty d shell of Ca is projected on for the shares, and not for the counts.", "The d shell of Ca is wide enough to take in part of the neighbours' states, so its weight at the Fermi level can be too high."], "caution": "The crystal's structure or ground state is in some doubt; see the notes after the results.", "structure": {"cell": {"a": 6.351}, "sites": [["Ca", "4a", 0.1228, 0.1228, 0.1228], ["Pd", "4a", 0.4164, 0.4164, 0.4164], ["Si", "4a", 0.8283, 0.8283, 0.8283]], "relaxed_in": "r²SCAN", "starting_structure": "a calculated one from the Alexandria database"}, "values": {"filled_shells": {"Pd 4d": {"electrons_per_atom": 9.4, "centre_eV": -3.96, "lower_mark_eV": -5.2, "upper_mark_eV": -2.6}, "Si 3p": {"electrons_per_atom": 3.3, "centre_eV": -2.72, "lower_mark_eV": -5.0, "upper_mark_eV": -0.6}}, "states_at_the_fermi_level_per_eV_per_atom": 0.22, "mean_states_per_eV_per_atom_in_ranges_from_the_fermi_level": {"−1.5 to 0 eV": 0.45, "−0.3 to 0 eV": 0.23, "0 to 0.3 eV": 0.26, "0 to 1.5 eV": 0.37}, "shares_at_the_fermi_level_percent": {"Si 3p": 46, "Ca 3d": 27, "Pd 4d": 14, "the rest": 12}, "states_at_the_fermi_level_per_eV_per_atom_of_its_element": {"Ca 3d": 0.18, "Pd 4d": 0.092, "Si 3p": 0.3}}, "ground_state": {"method": "r²SCAN", "program": "our DFT code", "energy_above_hull_meV_per_atom": 44, "magnetic_order": "none"}, "notes_on_the_results": {"notes": ["Within 1.5 eV of the Fermi level the density of states, per eV and atom and averaged over about 0.1 eV, is highest (0.86) at +0.50 eV. It stays above half of that from +0.28 to +0.62 eV. Within 1.5 eV of the Fermi level it is lowest (0.12) at +0.85 eV.", "The remaining notes are on the crystal's structure and ground state.", "Another structure of this formula, one from the Materials Project in space group P2_1/c, lies 37 meV per atom below the crystal."]}, "run_times": {"this_property": ["Our DFT code, r²SCAN single point with density of states, 2 runs (12 atoms, 6×6×6 k-mesh, 11×11×11 k-mesh for the density of states): 20 to 23 s each on 16 vCPUs (Intel Xeon).", "Of these, the runs added for the analysis of the shells (methods run: r²SCAN) used 6.1 vCPU-minutes.", "Of these, the runs added for the analysis of the Fermi level (methods run: r²SCAN) used 5.3 vCPU-minutes.", "A calculation may also rest on runs that weren't added for it."]}}